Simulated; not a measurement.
{"formula": "MgZnSe2", "space_group": "P-4m2", "property": "a dopant's or impurity's charge states, levels and formation energy", "of": {"defect": "Gd on Mg's site"}, "series": ["Guests on Mg's site in MgZnSe2 (P-4m2)", "Gd on Mg's site in different crystals"], "results": {"r²SCAN+rVV10": {"method": {"name": "r²SCAN+rVV10 supercell at one k-point, searched from several starting structures in PBEsol, corrected for its size, and set against HSE06's band edges, with the energies of the states that are stable or nearly so from a larger supercell of 96 atoms, with the 4f electrons of Gd held in the core, as many as Gd³⁺ has", "program": "VASP 6.6.1 for the supercells and the alignment of the band edges, and our DFT code for the host's permittivities, gap in HSE06 and competing phases, with our own scripts for the search, the relaxations and the size correction", "known_error": "As it's run here, 16 levels of single donors were 0.12 eV from measured ones on average, or 39% of their mean depth. It gave no value for 4 more, which may be the harder ones. The tests of the method as it's run here weren't blind: the calculation, and our rules for which values count, were refined after results on those cases had been seen, though nothing was fitted to them. With earlier builds and no larger supercell, a blind test missed our pass mark on 20 donors, whose depths were 0.15 eV from measured ones on average (75% of the mean depth). Any level at which the 4f shell of Gd gains or loses an electron is missing, and so is any charge that needs one. Formation energies were checked only for 8 interstitial 3d metals in Si, and were 0.43 eV (16%) from measured ones on average, and mostly too low.", "formation_energies": "They are VASP's, all raised by 0.02 eV, which is our DFT code's difference from it on single points at a charge of +1, each with its own elements. That is because VASP's PAW files here are lighter."}, "values": {"host_band_gap_in_HSE06_eV": 2.94, "stable_charges": [1, 0], "transition_levels": [{"charges": "+1/0", "rests_on": "a hydrogen-like model with r²SCAN's band mass", "above_valence_band_eV": 2.9, "below_conduction_band_eV": 0.04, "kind": "shallow donor"}], "formation_energy_with_fermi_level_at_valence_band_top_eV": {"+1": -2.3, "0": 0.61, "-1": 3.82}, "formation_energy_with_fermi_level_in_mid_gap_eV": -0.83, "growth_for_these_energies": {"chemical_potentials_from_elements_at_0_K_eV": {"Gd": 0.0, "Mg": 0.0}}}, "bader_charges": {"method": "Bader's partition of r²SCAN+rVV10's density in our DFT code, on VASP's structures and spins, in units of e. They are usually much smaller than formal charges.", "by_the_cell's_charge": {"+1": {"guest": 1.85, "atom_that_it_replaces": 1.65, "nearest_neighbours": [{"element": "Se", "count": 4, "mean_charge": -1.16, "in_the_perfect_crystal": -1.25}]}}}, "second_code": {"method": "Our DFT code repeated the stable states in r²SCAN+rVV10 as single points on VASP's structures and spins, with its own PAW files and its own energies of the elements. It then searched each for a lower electronic state, with the spin free and the atoms held. The structures, the band edges, any change in a larger supercell and any hydrogen-like estimate are taken from the first calculation, so those aren't checked.", "formation_energy_from_the_elements_in_mid_gap": {"VASP_eV": -0.84, "dft_eV": -0.83, "difference_as_percent": 2.1}, "search_by_charge": {"+1": "It found no state more than 0.05 eV lower."}}}, "HSE06": {"method": {"name": "HSE06 supercell at one k-point, with the atoms relaxed from where r²SCAN+rVV10 left them after a search in PBEsol, and corrected for its size, with r²SCAN+rVV10's changes of energy in a larger supercell of 96 atoms, with the 4f electrons of Gd held in the core, as many as Gd³⁺ has", "program": "Our DFT code, after the semilocal runs in VASP 6.6.1, with our own scripts for the search, the relaxations and the size correction", "known_error": "As it's run here, 19 levels of single donors were 0.10 eV from measured ones on average, or 32% of their mean depth. It gave no value for 1 more, which may be the harder ones. The tests of the method as it's run here weren't blind: the calculation, and our rules for which values count, were refined after results on those cases had been seen, though nothing was fitted to them. With an earlier build of VASP, no larger supercell and the atoms held, a blind test missed our pass mark on 20 donors, whose depths were 0.13 eV from measured ones on average (59% of the mean depth). Any level at which the 4f shell of Gd gains or loses an electron is missing, and so is any charge that needs one."}, "values": {"host_band_gap_eV": 2.94, "stable_charges": [1, 0], "transition_levels": [{"charges": "+1/0", "rests_on": "a hydrogen-like model with r²SCAN's band mass", "above_valence_band_eV": 2.9, "below_conduction_band_eV": 0.04, "kind": "shallow donor"}]}}, "DD-RSH-CAM": {"method": {"name": "DD-RSH-CAM supercell at one k-point, with the atoms relaxed from where r²SCAN+rVV10 left them after a search in PBEsol, and corrected for its size, with r²SCAN+rVV10's changes of energy in a larger supercell of 96 atoms, with the 4f electrons of Gd held in the core, as many as Gd³⁺ has", "program": "Our DFT code, after the semilocal runs in VASP 6.6.1, with our own scripts for the search, the relaxations and the size correction", "known_error": "As it's run here, 20 levels of single donors were 0.15 eV from measured ones on average, or 50% of their mean depth, and mostly too deep. The tests of the method as it's run here weren't blind: the calculation, and our rules for which values count, were refined after results on those cases had been seen, though nothing was fitted to them. With an earlier build of VASP, no larger supercell and the atoms held, a blind test missed our pass mark on 17 donors, whose depths were 0.19 eV from measured ones on average (79% of the mean depth). Any level at which the 4f shell of Gd gains or loses an electron is missing, and so is any charge that needs one."}, "values": {"host_band_gap_eV": 3.75, "stable_charges": [1, -1], "further_charges_may_be_stable": true, "transition_levels": [{"charges": "+1/-1", "above_valence_band_eV": 3.7, "below_conduction_band_eV": 0.05}]}}}, "agreement": "The functionals r²SCAN+rVV10, HSE06 and DD-RSH-CAM agree that this defect can turn positive (a donor level), but not on whether it can also turn negative (an acceptor level): in r²SCAN+rVV10 and HSE06 it is stable at a charge of +1 and 0; in DD-RSH-CAM at +1 and −1. A level counts here however deep it is, and needn't dope the crystal. Further charges may be stable in DD-RSH-CAM. The one level that can be compared is (+1/0): r²SCAN+rVV10 and HSE06 make it shallow by the same hydrogen-like model, and differ by under 1% of the gap. These results aren't independent: the hybrids start from r²SCAN+rVV10's structures and spins, or from each other's, and try no other charge, and r²SCAN+rVV10 takes HSE06's band edges.", "formation_energy_from_the_elements_in_mid_gap": {"about": "The guest comes from its element at 0 K, and any atom that it replaces returns to its own, so no compound limits their chemical potentials. The Fermi level is in the middle of HSE06's gap, and each method has its own lowest charge there. The elements have r²SCAN's structures and magnetic orders in each method, but for weak moments and moves worth under 0.05 eV, and any change that r²SCAN found in a larger supercell is added in each. Unless it's noted otherwise, the r²SCAN and rev-vdW-DF2 values are VASP's, shifted by our DFT code's difference from it on single points in r²SCAN. The HSE06 value comes from the same code and supercells as its levels, with no dispersion forces. The rev-vdW-DF2 value comes from single points in VASP on r²SCAN's structures and spins, at each charge within 0.5 eV of the lowest in r²SCAN. HSE06's and rev-vdW-DF2's formation energies haven't been checked against measurements. The 4f electrons of Gd are held in the core, in the metal too, which may move all these values alike by some tenths of an eV.", "r²SCAN+rVV10": {"program": "VASP, shifted towards our DFT code", "charge": 1, "energy_eV": -0.83}, "HSE06": {"program": "our DFT code", "charge": 1, "energy_eV": -0.86, "by_charge_with_fermi_level_at_valence_band_top_eV": {"+1": -2.33}}, "rev-vdW-DF2": {"program": "VASP, shifted towards our DFT code", "charge": 1, "energy_eV": -0.5}, "agreement": {"on_the_sign": "they agree", "spread_eV": 0.36, "spread_as_percent_of_the_mean_size": 49}}, "explaining_quantities": {"about": "These are for the first supercell, and the charges that came out stable, except those whose energy is only an estimate. Each functional relaxes from the last one's structure, and stops once it's predicted to gain under 8 meV more (16 in r²SCAN, after its first step), so distances may be a few hundredths of an Å off its own minimum, or still the last one's. One k-point can split bonds that should be equal, by as much as 6% for a soft centre in a narrow gap, and so a splitting of that size doesn't show a real distortion. A guest's move off its site may be false too. Orbitals are Kohn–Sham ones at the supercell's one k-point, which misses the band edges, and count from that functional's own valence-band top with no correction for the cell's charge, so they aren't transition levels. The nearest atoms needn't all be bonded.", "host_band_edges_on_r²SCAN+rVV10's_structure_with_the_mean_potentials_aligned": {"r²SCAN+rVV10": {"valence_band_top_eV": 0.0, "conduction_band_bottom_eV": 2.42}, "HSE06": {"valence_band_top_eV": -0.35, "conduction_band_bottom_eV": 2.6}}, "host_static_permittivity_in_r²SCAN_principal_values": [7.8, 8.1, 8.1], "r²SCAN+rVV10": {"moments_and_shares": "within VASP's atomic spheres", "nearest_atoms_of_the_replaced_atom_Å": {"Se": [2.55, 2.55, 2.55, 2.55]}, "by_charge": {"+1": {"nearest_atoms_Å": {"Se": [2.73, 2.74, 2.75, 2.75]}, "guest_off_its_site_Å": 0.02, "largest_move_of_a_host_atom_Å": 0.22, "the_cell's_moment_μB": 0, "highest_filled_orbital": {"eV": -0.28, "percent_on_the_guest": 1}, "lowest_empty_orbital": {"eV": 3.18, "percent_on_the_guest": 25}}}}, "HSE06": {"moments_and_shares": "Hirshfeld's and Voronoi's, in our DFT code", "nearest_atoms_of_the_replaced_atom_Å": {"Se": [2.54, 2.54, 2.54, 2.54]}, "by_charge": {"+1": {"nearest_atoms_Å": {"Se": [2.72, 2.72, 2.73, 2.73]}, "guest_off_its_site_Å": 0.02, "largest_move_of_a_host_atom_Å": 0.2, "the_cell's_moment_μB": 0, "highest_filled_orbital": {"eV": -0.31, "percent_on_the_guest": 0}, "lowest_empty_orbital": {"eV": 3.78, "percent_on_the_guest": 13}}}}, "DD-RSH-CAM": {"moments_and_shares": "Hirshfeld's and Voronoi's, in our DFT code", "nearest_atoms_of_the_replaced_atom_Å": {"Se": [2.54, 2.54, 2.54, 2.54]}, "by_charge": {"+1": {"nearest_atoms_Å": {"Se": [2.73, 2.73, 2.73, 2.73]}, "guest_off_its_site_Å": 0.02, "largest_move_of_a_host_atom_Å": 0.21, "the_cell's_moment_μB": 0, "highest_filled_orbital": {"eV": -0.33, "percent_on_the_guest": 0}, "lowest_empty_orbital": {"eV": 4.56, "percent_on_the_guest": 16}}, "-1": {"nearest_atoms_Å": {"Se": [2.74, 2.75, 2.76, 2.85], "Zn": [2.93]}, "guest_off_its_site_Å": 0.34, "largest_move_of_a_host_atom_Å": 1.35, "the_cell's_moment_μB": 0, "highest_filled_orbital": {"eV": 2.28, "percent_on_the_guest": 14}, "lowest_empty_orbital": {"eV": 4.66, "percent_on_the_guest": 10}}}}}, "structure": {"host": {"relaxed_in": "r²SCAN+rVV10", "relaxed_by": "our DFT code", "cell": {"a": 4.081, "c": 5.816}, "sites": [["Mg", "1a", 0, 0, 0], ["Zn", "1c", 0.5, 0.5, 0.5], ["Se", "2g", 0, 0.5, 0.2628]], "starting_structure": "an ordered model of a disordered alloy, made by putting other elements into a structure from the Materials Project or the Crystallography Open Database and relaxing it with the learned potential PET-OMat"}, "defect_in_r²SCAN+rVV10": {"supercell_vectors_Å": [[-4.081, -8.161, -5.816], [4.081, -8.161, 5.816], [-8.161, 4.081, 5.816]], "the_16_nearest_atoms_from_the_guest_by_charge_Å": {"+1": [["Se", -2.19, 0.01, -1.64], ["Se", -0.01, -2.19, 1.65], ["Se", -0.01, 2.21, 1.64], ["Se", 2.2, 0.02, -1.66], ["Mg", 0.01, -4.13, -0.03], ["Mg", 4.15, 0.03, 0.03], ["Mg", -0.01, 4.15, -0.03], ["Mg", -4.16, 0.0, -0.01], ["Zn", 2.1, -2.05, 2.97], ["Zn", 2.06, -2.09, -2.98], ["Zn", -2.07, -2.09, -2.98], ["Zn", 2.1, 2.08, 2.96], ["Zn", -2.13, -2.06, 2.97], ["Zn", -2.07, 2.11, -2.98], ["Zn", -2.12, 2.08, 2.97], ["Zn", 2.06, 2.14, -2.98]]}}}, "notes": {"on all the methods": ["Charges from +1 to −3 were calculated, in a supercell of 48 atoms whose images lie 10.8 Å apart. There, at one mean-value k-point, away from Γ, VASP relaxed 48 defect structures with PBEsol, and then, with r²SCAN+rVV10, the best at each charge that the defect held. A relaxation stops, often at its first step in the second functional, once it is predicted to gain under 4 meV more in the first or 8 meV in the second (16 after its first step), and that gain is counted. One that runs out of steps may have up to 50 meV left. The size correction (after Kumagai and Oba) uses a static permittivity of 7.8 to 8.1 by axis. Of the structures in PBEsol, 28 began from random distortions, at charges of +1, 0 and −1. Where PBEsol left other forms near the best there, the lowest few were relaxed in r²SCAN+rVV10 too. Last, four in PBEsol began from the best structure of a nearby charge. That stage found no clearly lower state that is counted.", "The 4f electrons of Gd are held in the core, so any band edge, level or trapping that they would bring is left out.", "Only the nearest neighbours are listed, so longer bonds may be left out.", "Every value leaves out spin–orbit coupling, which in r²SCAN+rVV10 narrows the host's gap by 0.12 eV (5%).", "The host was relaxed with its symmetry kept. On a coarser k-mesh that both codes took, VASP's gap with the supercell's PAW files differs from our DFT code's in HSE06 by −0.015 eV (−0.5%), and in DD-RSH-CAM by −0.023 eV (−0.6%).", "DD-RSH-CAM's share of exact exchange comes from the electronic permittivity in r²SCAN, and wasn't made self-consistent. Fitted to the screening in the random-phase approximation on r²SCAN's bands, its inverse range is 1.19 Å⁻¹.", "The search can still miss a lower structure. In 91 settled defects of a random sample, twelve further random starting structures at each charge that they held lowered the least energy at some Fermi level by over 0.1 eV in 11, in r²SCAN's first supercell. The median of those falls was 0.4 eV (17% of the gap), and the largest 1.9 eV. Counting unstable charges too, 27 of 424 states fell by over 0.1 eV. This record's values include no such further random structures.", "To scale any error here, 0.1 eV is 3.4% of this crystal's gap in HSE06. The tests and other runs of ours that the methods' notes cite mostly used earlier builds of the programs."], "on r²SCAN+rVV10": ["Aligned by the mean electrostatic potential, HSE06's valence-band top lies 0.35 eV below r²SCAN+rVV10's, and its conduction-band bottom 0.18 eV above r²SCAN+rVV10's, whose gap is 2.42 eV with the supercell's settings. Unless it is said below, a deep level stays put while those edges move, so its depth changes by that edge's shift.", "With r²SCAN+rVV10, VASP also relaxed the states that are stable or nearly so in a larger supercell, of 96 atoms whose images lie 14.2 Å apart, and corrected them likewise. That changed their energies by 0.00 eV at +1 and +0.12 eV at −1. The results include those changes, while the structures are the first cell's. Any other charge takes the change of the nearest one that was repeated. Counting from the valence-band top, the first cell alone gave (+1/0) shallow, about 0.038 eV from the conduction-band bottom by a hydrogen-like model.", "The level (+1/0) is shallow: no deeper state of its electron was found by a search that began in PBEsol, and a hydrogen-like model with a calculated band mass of 0.18 free-electron masses binds it by roughly 0.038 eV. No negative state was found to be stable in the gap (though the crossing (+1/−1) lies only 0.12 eV inside the conduction band).", "At a charge of +1, it has 4 Se at 2.75 Å, where Mg had 4 Se at 2.55 Å.", "At a charge of −1 it or the atoms near it can rearrange, but the best such structure that was found misses being stable by 0.27 eV where it comes nearest: it has 4 Se at 2.76 to 2.86 Å and 1 Zn at 2.85 Å, where Mg had 4 Se at 2.55 Å, and lies 0.3 Å off the site, and one Zn atom has moved 1.5 Å towards the defect's site.", "With the Fermi level at the valence-band top, the formation energy is 7.90 eV at a charge of −2 and 11.32 eV at −3. By these runs those charges are never stable, and in a larger cell the defect may not keep them.", "HSE06 often makes so wide a gap too narrow, by a few tenths of an eV or, in the widest, by over 2 eV, so levels may lie further from one edge or both than is given, and one just inside the true gap may be missed. The edges' error also passes into the formation energies of charged states, and of those with a shallow or localised carrier.", "The formation energies count from the elements at 0 K, and not from a real growth, since a compound that limits that is held out so that predictions can be checked on it. So they don't tell how readily the defect forms, and may be below zero."], "on HSE06": ["Our DFT code then relaxed the perfect cell and five of the defect's structures in HSE06, on the same lattice but without dispersion forces. The perfect cell's atoms moved by up to 0.01 Å, which gained 0.00 eV, and the defect's structures were given the same moves beforehand. The valence-band top and the gap of 2.94 eV are HSE06's by our DFT code for the crystal's own cell, whose atoms were relaxed likewise, but on a k-mesh and with its symmetry kept. That hardly changed the gap.", "At each structure's end our DFT code searched for a lower electronic state, with the net spin free. The atoms were held in that search, so it can miss a state that is lower only once they have moved. For the states that count it found none more than 0.03 eV lower.", "With r²SCAN+rVV10, VASP also relaxed the states that are stable or nearly so in a larger supercell, of 96 atoms whose images lie 14.2 Å apart, and corrected them likewise. That changed their energies by 0.00 eV at +1 and +0.12 eV at −1. HSE06 wasn't run in that cell, and its energies at those charges are given the same changes. Any other charge takes the change of the nearest one that was repeated.", "As the Fermi level rises through the gap, the defect's charge goes from +1 to 0. (+1/0) is shallow: no deeper state of its electron was found, and a hydrogen-like model with a calculated band mass of 0.18 free-electron masses binds it by roughly 0.038 eV. No negative state was found to be stable in the gap (though the crossing (+1/−1) lies only 0.22 eV inside the conduction band).", "Counting from the valence-band top, the study from r²SCAN+rVV10's energies, in the same gap, has (+1/0) shallow, about 0.038 eV from the conduction-band bottom by a hydrogen-like model.", "At a charge of +1, it has 4 Se at 2.73 Å, where Mg had 4 Se at 2.55 Å.", "At a charge of −1 it can rearrange, but the best such structure that was found misses being stable by 0.48 eV where it comes nearest: it has 4 Se at 2.73 to 2.84 Å and 1 Zn at 2.88 Å, where Mg had 4 Se at 2.55 Å, and lies 0.3 Å off the site, and one Zn atom has moved 1.4 Å towards the defect's site.", "The defect's own relaxation in HSE06 gained 0.01 eV at +1, 0.01 eV at 0, 0.01 eV at −1, 0.11 eV at −2 and 0.02 eV at −3.", "A shallow level's depth isn't the hybrid's own, since the model takes the mass and permittivity that the study in r²SCAN used. HSE06 often makes so wide a gap too narrow, by a few tenths of an eV or, in the widest, by over 2 eV, so levels may lie further from one edge or both than is given, and one just inside the true gap may be missed."], "on DD-RSH-CAM": ["Our DFT code then relaxed the perfect cell and five of the defect's structures in DD-RSH-CAM, on the same lattice but without dispersion forces. The perfect cell's atoms moved by up to 0.02 Å, which gained 0.04 eV, and the defect's structures were given the same moves beforehand. The valence-band top and the gap of 3.75 eV are DD-RSH-CAM's by our DFT code for the crystal's own cell, whose atoms were relaxed likewise, but on a k-mesh and with its symmetry kept. That widened the gap by 0.01 eV. DD-RSH-CAM's share of exact exchange falls from 100% at short range to 19% at long range, which is the inverse of the crystal's electronic permittivity, and is half way between at 0.4 Å.", "At each structure's end our DFT code searched for a lower electronic state, with the net spin free. The atoms were held in that search, so it can miss a state that is lower only once they have moved. For the states that count it found none more than 0.03 eV lower.", "With r²SCAN+rVV10, VASP also relaxed the states that are stable or nearly so in a larger supercell, of 96 atoms whose images lie 14.2 Å apart, and corrected them likewise. That changed their energies by 0.00 eV at +1 and +0.12 eV at −1. DD-RSH-CAM wasn't run in that cell, and its energies at those charges are given the same changes. Any other charge takes the change of the nearest one that was repeated.", "As the Fermi level rises through the gap, the defect's charge goes from +1 to −1. (+1/−1) lies 3.70 eV above the valence-band top and 0.05 eV below the conduction-band bottom. It takes more than one electron at once, but there the charge 0 lies 0.01 eV higher by a hydrogen-like estimate, so near that a negative U isn't shown.", "Counting from the valence-band top, the study from r²SCAN+rVV10's energies, in HSE06's gap of 2.9 eV, has (+1/0) shallow, about 0.038 eV from the conduction-band bottom by a hydrogen-like model.", "At a charge of +1, it has 4 Se at 2.73 Å, where Mg had 4 Se at 2.54 Å. At a charge of −1, it has 4 Se at 2.74 to 2.85 Å and 1 Zn at 2.93 Å, where Mg had 4 Se at 2.54 Å, and lies 0.3 Å off the site, and one Zn atom has moved 1.3 Å towards the defect's site.", "The defect's own relaxation in DD-RSH-CAM gained 0.01 eV at +1, 0.01 eV at 0, 0.03 eV at −1, 0.18 eV at −2 and 0.06 eV at −3.", "A charge of 0 came out stable in r²SCAN, and here its energy is only an estimate, so the level that skips it may be false.", "The level (+1/−1) lies so near the conduction-band bottom that the charge −1 may not be stable.", "This Gd has its usual valence at a charge of +1, so at −1 the last electrons may be trapped on the host's atoms beside it."]}, "run_times": ["HSE06 single point, with a search for lower states, in our DFT code (48 atoms): 231 s on 8 vCPUs (AMD EPYC).", "HSE06 relaxation, with a search for lower states, in our DFT code, 7 runs (48 atoms): 162 to 3,404 s each on 8 vCPUs (AMD EPYC, Intel Xeon).", "HSE06 band edges of the host in our DFT code, 2 runs (4 atoms): 8 s each on 16 vCPUs (AMD EPYC).", "HSE06 relaxation of the host's own cell in our DFT code (4 atoms): 27 s on 8 vCPUs (Intel Xeon).", "DD-RSH-CAM single point, with a search for lower states, in our DFT code (48 atoms): 574 s on 8 vCPUs (AMD EPYC).", "DD-RSH-CAM relaxation, with a search for lower states, in our DFT code, 7 runs (48 atoms): 266 to 1,304 s each on 8 vCPUs (AMD EPYC, Intel Xeon).", "DD-RSH-CAM band edges of the host in our DFT code, 2 runs (4 atoms): 11 s each on 16 vCPUs (AMD EPYC).", "DD-RSH-CAM relaxation of the host's own cell in our DFT code (4 atoms): 16 s on 8 vCPUs (Intel Xeon).", "HSE06 single point of a reference in our DFT code, 2 runs (2 atoms): 19 to 46 s each on 8 vCPUs (AMD EPYC, Intel Xeon).", "r²SCAN+rVV10 single point, with a search for lower states, in our DFT code, 2 runs (48 atoms): 33 to 41 s each on 8 vCPUs (AMD EPYC).", "r²SCAN+rVV10 single point of a reference in our DFT code, 2 runs (2 atoms): 4 to 6 s each on 8 vCPUs (AMD EPYC)."]}